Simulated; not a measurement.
{"material": "amorphous Al₀.₈Hf₀.₂O₁.₆ on Si", "family": "amorphous insulators on silicon, germanium and other cubic channels", "design": {"channel": "Si", "host": "Al", "guest": "Hf", "share": 0.2, "nitrogen": 0}, "what": "one periodic stack of amorphous Al₀.₈Hf₀.₂O₁.₆ and Si(001), with two interfaces", "formula": "Al40Hf10O96Si88", "method": "A stack is periodic, with two abrupt interfaces on Si(001), and has no native oxide, interlayer, hydrogen or fixed charge. The insulator has just enough extra anions to take the electrons of the faces' cut bonds. The insulator was melted and quenched between the faces by the learned potential PET-MAD, with every mass set to 25 u, under restraints that keep the channel whole, its back bonds free of anions, the anions apart and the film unpolarised. Then r²SCAN relaxed it for up to about eight steps at one k-point, with the channel's inner planes held, and lined up the two sides by the potentials at their atoms. The insulator's edges are medians over 6 cells of the glass alone, which PET-MAD quenched and r²SCAN relaxed. They are from PBE0 with 1/ε∞ of exact exchange, in one snapshot of PET-MAD's zero-point and 300 K vibrations. The channel's edges are HSE06's at r²SCAN's lattice, with the valence edge raised as spin–orbit coupling raises r²SCAN's. The code is our DFT code, but for the channel's lattice and spin–orbit shift and the glass's ε∞, which are VASP's.", "check_against_measurements": {"summary": "This method failed its check, against internal photoemission from one group on 12 channels and photoemission from seven groups on silicon. Between channels, a change in the insulator's conduction edge over the channel's valence edge was 0.68 eV off (root mean square), where 0.5 was allowed and predicting no change gives 0.70. A change of insulator was 0.69 eV off for electrons, against 0.64, and 0.87 for holes, against 0.92. Without silica, both were about twice as far off as predicting no change. Against internal photoemission, the conduction edges of insulators other than silica lay 0.5 eV too low on silicon, on average, and 0.5 eV too high on germanium. Barriers for holes were 0.7 eV too high on average, and Al₂O₃'s and HfO₂'s on silicon 0.9 to 2.3 eV too high. Nine of the alloy channels weren't compared, SiGe among them. The channel's gap, which the barrier for electrons subtracts, is unchecked, as are the density, the permittivity and the bonds.", "properties": {}}, "caveats": ["The potential feels no long-range field, and it sets where the ions near the interface end up, and so the interface's dipole. Melting eight pairs again in r²SCAN moved their mean barriers by up to 0.7 eV, and the standard errors leave that out.", "A stack has a gap if r²SCAN gives it over 0.3 eV at its one k-point. The others are averaged in, and the mean is unsound if they are the majority.", "By our own rule, a cell is partly crystallised if its cations' strongest Bragg peak is over half a perfect crystal's. Glassy ones have 0.15 to 0.4 of it, and some lie between.", "The hybrid's gaps of these glasses can miss those of real films by about 2 eV either way. Silica's is 9.9 eV against a measured 8.9 (Afanas'ev and Stesmans, 2000)."], "why_null": "On silicon, melts by this potential put the conduction edges of Al₂O₃, AlN and ZrO₂ 0.9 to 1.7 eV below those from internal photoemission, so such melts' barriers are left null where the cations are mostly Al or mostly Zr.", "against_photoemission": "This very pair wasn't compared. In the check's Al₂O₃ on Si, the insulator's conduction edge over the channel's valence edge is 1.37 eV below the median of 4 series of measurements (whose values span 0.6 eV), and the barrier for holes is 1.87 eV above the median of 6 series of measurements (whose values span 1.0 eV). This design may miss by another amount.", "this_stack": {"electron_barrier_ev": null, "hole_barrier_ev": null, "r2scan_gap_at_one_k_point_ev": 1.059}, "mean_of_all_stacks": {"electron_barrier_ev": null, "hole_barrier_ev": null, "percent_with_a_gap": 100.0}, "partly_crystallised": false, "strongest_bragg_peak_of_the_cations": 0.261, "mean_atom_of_the_channel_faces": {"bonds_to_insulator_anions": 2.0, "bonds_to_insulator_cations": 0.0, "bonds_along_the_face": 0.0, "share_with_under_four_bonds": 0.0}, "largest_force_left_ev_angstrom": 0.034, "quench_ps": 13.8, "structure_from_learned_potential": {"lattice_angstrom": [[10.88, 0.0, 0.0], [0.0, 10.88, 0.0], [0.0, 0.0, 30.471]], "sites_fractional": [["Si", 0.9927, 0.9795, 0.4479], ["Si", 0.2691, 0.2762, 0.4468], ["Si", 0.0275, 0.5262, 0.4472], ["Si", 0.2313, 0.7354, 0.4454], ["Si", 0.5213, 0.0135, 0.4517], ["Si", 0.7278, 0.2229, 0.4486], ["Si", 0.4822, 0.4768, 0.4502], ["Si", 0.7788, 0.7819, 0.4472], ["Si", 0.1281, 0.3804, 0.4017], ["Si", 0.3758, 0.1228, 0.4057], ["Si", 0.1244, 0.8731, 0.4], ["Si", 0.3808, 0.6256, 0.4048], ["Si", 0.6265, 0.3729, 0.4047], ["Si", 0.8778, 0.1226, 0.4044], ["Si", 0.6301, 0.8806, 0.403], ["Si", 0.8776, 0.6288, 0.404], ["Si", 0.0002, 0.2513, 0.359], ["Si", 0.2521, 0.0018, 0.3583], ["Si", 0.999, 0.7486, 0.3563], ["Si", 0.2541, 0.5043, 0.3574], ["Si", 0.4998, 0.2487, 0.3588], ["Si", 0.7528, 0.0033, 0.3572], ["Si", 0.5033, 0.7519, 0.3592], ["Si", 0.7508, 0.5006, 0.3596], ["Si", 0.125, 0.125, 0.3124], ["Si", 0.375, 0.375, 0.3124], ["Si", 0.125, 0.625, 0.3124], ["Si", 0.375, 0.875, 0.3124], ["Si", 0.625, 0.125, 0.3124], ["Si", 0.875, 0.375, 0.3124], ["Si", 0.625, 0.625, 0.3124], ["Si", 0.875, 0.875, 0.3124], ["Si", 0.0, 0.0, 0.2678], ["Si", 0.25, 0.25, 0.2678], ["Si", 0.0, 0.5, 0.2678], ["Si", 0.25, 0.75, 0.2678], ["Si", 0.5, 0.0, 0.2678], ["Si", 0.75, 0.25, 0.2678], ["Si", 0.5, 0.5, 0.2678], ["Si", 0.75, 0.75, 0.2678], ["Si", 0.125, 0.375, 0.2232], ["Si", 0.375, 0.125, 0.2232], ["Si", 0.125, 0.875, 0.2232], ["Si", 0.375, 0.625, 0.2232], ["Si", 0.625, 0.375, 0.2232], ["Si", 0.875, 0.125, 0.2232], ["Si", 0.625, 0.875, 0.2232], ["Si", 0.875, 0.625, 0.2232], ["Si", 0.0, 0.25, 0.1785], ["Si", 0.25, 0.0, 0.1785], ["Si", 0.0, 0.75, 0.1785], ["Si", 0.25, 0.5, 0.1785], ["Si", 0.5, 0.25, 0.1785], ["Si", 0.75, 0.0, 0.1785], ["Si", 0.5, 0.75, 0.1785], ["Si", 0.75, 0.5, 0.1785], ["Si", 0.125, 0.125, 0.1339], ["Si", 0.375, 0.375, 0.1339], ["Si", 0.125, 0.625, 0.1339], ["Si", 0.375, 0.875, 0.1339], ["Si", 0.625, 0.125, 0.1339], ["Si", 0.875, 0.375, 0.1339], ["Si", 0.625, 0.625, 0.1339], ["Si", 0.875, 0.875, 0.1339], ["Si", 0.9982, 0.0065, 0.0899], ["Si", 0.25, 0.2488, 0.0871], ["Si", 0.0002, 0.5032, 0.0886], ["Si", 0.2512, 0.7464, 0.0897], ["Si", 0.5004, 0.0025, 0.0874], ["Si", 0.752, 0.2468, 0.0896], ["Si", 0.4963, 0.5058, 0.0889], ["Si", 0.7486, 0.7496, 0.0882], ["Si", 0.1234, 0.3785, 0.0435], ["Si", 0.3787, 0.1272, 0.04], ["Si", 0.127, 0.8789, 0.0498], ["Si", 0.3707, 0.6264, 0.0409], ["Si", 0.6302, 0.3806, 0.0488], ["Si", 0.8779, 0.1294, 0.0422], ["Si", 0.6264, 0.876, 0.0426], ["Si", 0.8798, 0.6315, 0.0429], ["Si", 0.9827, 0.2772, 0.9974], ["Si", 0.2675, 0.9699, 0.002], ["Si", 0.9857, 0.7868, 0.0028], ["Si", 0.2621, 0.4802, 0.9961], ["Si", 0.4891, 0.2882, 0.0019], ["Si", 0.7696, 0.9856, 0.999], ["Si", 0.4825, 0.7695, 0.998], ["Si", 0.7711, 0.4818, 0.0034], ["Al", 0.1273, 0.6734, 0.7108], ["O", 0.2078, 0.2063, 0.7933], ["O", 0.2798, 0.5884, 0.8603], ["O", 0.7564, 0.4689, 0.6714], ["Hf", 0.4922, 0.2317, 0.6878], ["Al", 0.026, 0.2963, 0.5969], ["O", 0.938, 0.2156, 0.8392], ["O", 0.1134, 0.3686, 0.7267], ["Al", 0.9617, 0.573, 0.786], ["O", 0.8086, 0.4605, 0.8822], ["Al", 0.4427, 0.7051, 0.6036], ["O", 0.1141, 0.0883, 0.8767], ["Al", 0.4503, 0.2185, 0.9098], ["O", 0.9729, 0.6163, 0.7286], ["O", 0.1463, 0.1075, 0.7118], ["O", 0.246, 0.5808, 0.733], ["O", 0.7075, 0.8317, 0.8062], ["O", 0.213, 0.5028, 0.9467], ["O", 0.8676, 0.3159, 0.5805], ["O", 0.6209, 0.1232, 0.4636], ["Al", 0.6463, 0.7457, 0.5407], ["Hf", 0.5784, 0.7332, 0.7861], ["Al", 0.1246, 0.5372, 0.622], ["Al", 0.6851, 0.3884, 0.92], ["O", 0.6203, 0.0926, 0.6823], ["O", 0.1127, 0.5169, 0.7997], ["O", 0.2235, 0.8367, 0.8888], ["O", 0.1324, 0.6298, 0.461], ["O", 0.1031, 0.4254, 0.5779], ["O", 0.98, 0.8348, 0.5959], ["O", 0.3982, 0.4804, 0.7894], ["O", 0.5495, 0.278, 0.9506], ["O", 0.9607, 0.2244, 0.7501], ["O", 0.7623, 0.0861, 0.7529], ["O", 0.4253, 0.2639, 0.6236], ["Al", 0.7934, 0.2035, 0.5461], ["O", 0.5281, 0.7173, 0.9501], ["O", 0.4386, 0.2742, 0.8551], ["Al", 0.283, 0.1397, 0.7416], ["O", 0.2754, 0.7988, 0.4911], ["Hf", 0.3423, 0.888, 0.5398], ["O", 0.3934, 0.0732, 0.702], ["O", 0.7394, 0.2505, 0.8948], ["O", 0.6184, 0.3164, 0.7299], ["O", 0.5159, 0.1306, 0.7839], ["O", 0.2503, 0.455, 0.652], ["Al", 0.2672, 0.573, 0.7958], ["O", 0.6974, 0.5127, 0.9576], ["O", 0.9845, 0.4857, 0.496], ["O", 0.1266, 0.9323, 0.6473], ["O", 0.2975, 0.1782, 0.92], ["Al", 0.9223, 0.0738, 0.7631], ["O", 0.4829, 0.955, 0.4988], ["O", 0.0156, 0.2116, 0.6465], ["O", 0.8694, 0.375, 0.9865], ["O", 0.4931, 0.77, 0.5539], ["O", 0.8758, 0.8824, 0.9892], ["Al", 0.1453, 0.235, 0.9075], ["O", 0.4544, 0.8327, 0.7381], ["O", 0.8857, 0.8799, 0.464], ["O", 0.2957, 0.7397, 0.7997], ["O", 0.0726, 0.0316, 0.4877], ["Al", 0.0501, 0.2366, 0.7013], ["O", 0.487, 0.7566, 0.8558], ["O", 0.2064, 0.2386, 0.4919], ["O", 0.3782, 0.373, 0.4611], ["Hf", 0.5966, 0.6518, 0.8957], ["O", 0.4744, 0.9938, 0.6161], ["Al", 0.6687, 0.7251, 0.6796], ["Al", 0.0718, 0.7793, 0.9039], ["Al", 0.9582, 0.0466, 0.8575], ["O", 0.6794, 0.8738, 0.7009], ["O", 0.6814, 0.3083, 0.8124], ["Al", 0.2553, 0.4285, 0.7108], ["O", 0.3414, 0.2901, 0.7214], ["O", 0.058, 0.7531, 0.959], ["O", 0.3341, 0.0866, 0.543], ["Al", 0.3245, 0.7452, 0.8574], ["Hf", 0.7782, 0.4669, 0.6013], ["O", 0.0448, 0.2385, 0.9513], ["Al", 0.7744, 0.0091, 0.6952], ["Hf", 0.5296, 0.4183, 0.8267], ["O", 0.6594, 0.119, 0.5689], ["O", 0.1645, 0.9412, 0.5636], ["O", 0.5397, 0.089, 0.887], ["O", 0.7808, 0.2679, 0.4956], ["Hf", 0.0622, 0.3268, 0.7983], ["O", 0.7111, 0.7319, 0.4908], ["O", 0.6612, 0.6071, 0.5737], ["O", 0.558, 0.4674, 0.8911], ["Hf", 0.4763, 0.1346, 0.5786], ["Al", 0.1656, 0.5119, 0.8921], ["Al", 0.8572, 0.74, 0.5964], ["O", 0.8914, 0.595, 0.5715], ["O", 0.4294, 0.5412, 0.5915], ["Al", 0.3024, 0.8476, 0.7572], ["Al", 0.0921, 0.956, 0.7012], ["Al", 0.8928, 0.5655, 0.6802], ["O", 0.272, 0.9963, 0.7727], ["O", 0.3254, 0.0277, 0.8511], ["Al", 0.1431, 0.7931, 0.606], ["O", 0.1306, 0.6465, 0.5749], ["O", 0.7695, 0.718, 0.8895], ["Al", 0.7575, 0.9966, 0.5881], ["Al", 0.3967, 0.4271, 0.6296], ["O", 0.6274, 0.3769, 0.5788], ["O", 0.0372, 0.6179, 0.8895], ["O", 0.3757, 0.3817, 0.9921], ["O", 0.7957, 0.0079, 0.8627], ["Al", 0.7002, 0.0918, 0.9004], ["O", 0.8988, 0.6812, 0.8213], ["O", 0.5317, 0.7506, 0.6499], ["O", 0.5278, 0.5183, 0.4989], ["O", 0.81, 0.6887, 0.6519], ["O", 0.9769, 0.4803, 0.6438], ["Al", 0.8228, 0.8332, 0.8486], ["O", 0.9712, 0.8756, 0.8741], ["O", 0.1209, 0.6771, 0.6548], ["O", 0.1323, 0.3618, 0.8712], ["O", 0.1956, 0.9933, 0.9568], ["O", 0.1607, 0.8241, 0.7282], ["O", 0.0956, 0.1722, 0.5698], ["O", 0.8992, 0.4303, 0.8023], ["O", 0.4947, 0.4359, 0.6751], ["Al", 0.819, 0.3288, 0.8455], ["Al", 0.5517, 0.4997, 0.5533], ["O", 0.8776, 0.0661, 0.5584], ["Al", 0.6262, 0.4674, 0.706], ["O", 0.0236, 0.0143, 0.8035], ["Al", 0.1713, 0.1115, 0.5234], ["Al", 0.1863, 0.0588, 0.8176], ["Al", 0.8812, 0.601, 0.8727], ["O", 0.9351, 0.9752, 0.7167], ["Hf", 0.5061, 0.9386, 0.6799], ["Al", 0.4574, 0.1151, 0.836], ["Hf", 0.0244, 0.0222, 0.6011], ["Al", 0.2475, 0.008, 0.9034], ["O", 0.6182, 0.5855, 0.8211], ["O", 0.3793, 0.8753, 0.9878], ["O", 0.6386, 0.6239, 0.7261], ["O", 0.7357, 0.839, 0.5769], ["O", 0.8266, 0.01, 0.6397], ["O", 0.7181, 0.0396, 0.9535], ["Al", 0.0349, 0.5464, 0.5445], ["O", 0.3092, 0.7905, 0.6023], ["Al", 0.6561, 0.1986, 0.7699]]}, "structure_after_r2scan": {"lattice_angstrom": [[10.88, 0.0, 0.0], [0.0, 10.88, 0.0], [0.0, 0.0, 30.471]], "sites_fractional": [["Si", 0.9916, 0.9783, 0.4459], ["Si", 0.2666, 0.2798, 0.4452], ["Si", 0.0286, 0.5291, 0.4451], ["Si", 0.2328, 0.7362, 0.4431], ["Si", 0.5187, 0.0189, 0.4553], ["Si", 0.7326, 0.2223, 0.4474], ["Si", 0.4821, 0.478, 0.4464], ["Si", 0.7772, 0.7814, 0.4472], ["Si", 0.1261, 0.3817, 0.4005], ["Si", 0.3729, 0.1219, 0.4072], ["Si", 0.1246, 0.8734, 0.399], ["Si", 0.3805, 0.6266, 0.4029], ["Si", 0.63, 0.3733, 0.4044], ["Si", 0.8781, 0.1217, 0.4032], ["Si", 0.6251, 0.8811, 0.4056], ["Si", 0.8759, 0.6299, 0.4038], ["Si", 0.9999, 0.2509, 0.358], ["Si", 0.2525, 0.002, 0.3579], ["Si", 0.9986, 0.7486, 0.3559], ["Si", 0.2536, 0.504, 0.3564], ["Si", 0.5001, 0.2473, 0.3593], ["Si", 0.7497, 0.0014, 0.3576], ["Si", 0.504, 0.7535, 0.3587], ["Si", 0.7515, 0.5011, 0.3588], ["Si", 0.125, 0.125, 0.3124], ["Si", 0.375, 0.375, 0.3124], ["Si", 0.125, 0.625, 0.3124], ["Si", 0.375, 0.875, 0.3124], ["Si", 0.625, 0.125, 0.3124], ["Si", 0.875, 0.375, 0.3124], ["Si", 0.625, 0.625, 0.3124], ["Si", 0.875, 0.875, 0.3124], ["Si", 0.0, 0.0, 0.2678], ["Si", 0.25, 0.25, 0.2678], ["Si", 0.0, 0.5, 0.2678], ["Si", 0.25, 0.75, 0.2678], ["Si", 0.5, 0.0, 0.2678], ["Si", 0.75, 0.25, 0.2678], ["Si", 0.5, 0.5, 0.2678], ["Si", 0.75, 0.75, 0.2678], ["Si", 0.125, 0.375, 0.2232], ["Si", 0.375, 0.125, 0.2232], ["Si", 0.125, 0.875, 0.2232], ["Si", 0.375, 0.625, 0.2232], ["Si", 0.625, 0.375, 0.2232], ["Si", 0.875, 0.125, 0.2232], ["Si", 0.625, 0.875, 0.2232], ["Si", 0.875, 0.625, 0.2232], ["Si", 0.0, 0.25, 0.1785], ["Si", 0.25, 0.0, 0.1785], ["Si", 0.0, 0.75, 0.1785], ["Si", 0.25, 0.5, 0.1785], ["Si", 0.5, 0.25, 0.1785], ["Si", 0.75, 0.0, 0.1785], ["Si", 0.5, 0.75, 0.1785], ["Si", 0.75, 0.5, 0.1785], ["Si", 0.125, 0.125, 0.1339], ["Si", 0.375, 0.375, 0.1339], ["Si", 0.125, 0.625, 0.1339], ["Si", 0.375, 0.875, 0.1339], ["Si", 0.625, 0.125, 0.1339], ["Si", 0.875, 0.375, 0.1339], ["Si", 0.625, 0.625, 0.1339], ["Si", 0.875, 0.875, 0.1339], ["Si", 0.9987, 0.0048, 0.0894], ["Si", 0.2491, 0.2482, 0.0867], ["Si", 0.9998, 0.5014, 0.0878], ["Si", 0.2502, 0.7453, 0.0898], ["Si", 0.4997, 0.0021, 0.0874], ["Si", 0.752, 0.2458, 0.0891], ["Si", 0.4963, 0.5039, 0.0886], ["Si", 0.7494, 0.7474, 0.0883], ["Si", 0.1201, 0.3741, 0.0419], ["Si", 0.3743, 0.123, 0.039], ["Si", 0.1236, 0.8732, 0.0487], ["Si", 0.3662, 0.621, 0.041], ["Si", 0.6268, 0.3761, 0.0474], ["Si", 0.8749, 0.1247, 0.0413], ["Si", 0.6256, 0.8737, 0.0436], ["Si", 0.8756, 0.626, 0.0413], ["Si", 0.9777, 0.2706, 0.9962], ["Si", 0.2643, 0.9626, 0.001], ["Si", 0.9832, 0.7791, 0.0015], ["Si", 0.2603, 0.4735, 0.9947], ["Si", 0.4848, 0.2822, 0.001], ["Si", 0.7687, 0.9775, 0.9985], ["Si", 0.4791, 0.7671, 0.0015], ["Si", 0.7669, 0.4742, 0.0011], ["Al", 0.119, 0.6449, 0.7105], ["O", 0.2031, 0.1806, 0.7917], ["O", 0.2686, 0.5648, 0.8574], ["O", 0.7478, 0.4366, 0.6685], ["Hf", 0.4842, 0.2033, 0.6809], ["Al", 0.0136, 0.2762, 0.5997], ["O", 0.9307, 0.1908, 0.8375], ["O", 0.1121, 0.3415, 0.7265], ["Al", 0.9527, 0.5481, 0.7846], ["O", 0.8022, 0.4366, 0.88], ["Al", 0.4327, 0.6816, 0.6007], ["O", 0.1077, 0.0658, 0.8757], ["Al", 0.4464, 0.1957, 0.9101], ["O", 0.9635, 0.5868, 0.7268], ["O", 0.1409, 0.0794, 0.712], ["O", 0.2416, 0.5549, 0.7313], ["O", 0.6939, 0.8046, 0.8054], ["O", 0.2094, 0.4951, 0.9451], ["O", 0.8562, 0.2894, 0.5815], ["O", 0.6199, 0.1291, 0.4622], ["Al", 0.6341, 0.7302, 0.5394], ["Hf", 0.5641, 0.7045, 0.7859], ["Al", 0.1189, 0.51, 0.6213], ["Al", 0.6795, 0.3666, 0.9183], ["O", 0.6122, 0.0651, 0.6772], ["O", 0.1055, 0.4958, 0.7974], ["O", 0.2182, 0.8121, 0.8862], ["O", 0.1334, 0.632, 0.459], ["O", 0.0925, 0.3998, 0.5765], ["O", 0.9653, 0.8067, 0.5971], ["O", 0.3861, 0.4452, 0.7882], ["O", 0.5469, 0.2631, 0.9494], ["O", 0.9552, 0.1998, 0.7495], ["O", 0.7525, 0.0646, 0.7495], ["O", 0.4227, 0.2372, 0.6163], ["Al", 0.7941, 0.1775, 0.5441], ["O", 0.5303, 0.7102, 0.9545], ["O", 0.4355, 0.2506, 0.8552], ["Al", 0.2815, 0.1121, 0.7397], ["O", 0.2831, 0.8038, 0.4875], ["Hf", 0.3235, 0.8748, 0.5435], ["O", 0.3859, 0.0456, 0.6973], ["O", 0.7302, 0.2288, 0.8919], ["O", 0.6064, 0.2863, 0.7258], ["O", 0.505, 0.1049, 0.7831], ["O", 0.2465, 0.4282, 0.6499], ["Al", 0.2624, 0.5466, 0.7944], ["O", 0.6907, 0.5007, 0.9539], ["O", 0.9844, 0.4817, 0.4928], ["O", 0.1139, 0.9049, 0.6479], ["O", 0.2924, 0.1574, 0.9183], ["Al", 0.912, 0.0506, 0.7623], ["O", 0.4876, 0.9825, 0.5077], ["O", 0.0106, 0.1831, 0.6471], ["O", 0.8639, 0.3678, 0.9822], ["O", 0.4789, 0.752, 0.5511], ["O", 0.8757, 0.8766, 0.9866], ["Al", 0.14, 0.2131, 0.9069], ["O", 0.4479, 0.8084, 0.7324], ["O", 0.885, 0.8797, 0.4625], ["O", 0.3135, 0.712, 0.7974], ["O", 0.071, 0.0326, 0.4859], ["Al", 0.0466, 0.2095, 0.7016], ["O", 0.4865, 0.7172, 0.8586], ["O", 0.2053, 0.2494, 0.4918], ["O", 0.3782, 0.3746, 0.4582], ["Hf", 0.5969, 0.6292, 0.9043], ["O", 0.466, 0.9702, 0.6086], ["Al", 0.6587, 0.6978, 0.6776], ["Al", 0.0654, 0.7564, 0.902], ["Al", 0.9524, 0.0223, 0.8562], ["O", 0.6731, 0.8491, 0.6956], ["O", 0.6738, 0.2829, 0.8094], ["Al", 0.2529, 0.4017, 0.7091], ["O", 0.3365, 0.2609, 0.7172], ["O", 0.0511, 0.7385, 0.9572], ["O", 0.3046, 0.0695, 0.5436], ["Al", 0.3237, 0.7175, 0.8571], ["Hf", 0.7626, 0.4408, 0.5986], ["O", 0.0396, 0.2264, 0.9503], ["Al", 0.7671, 0.9849, 0.693], ["Hf", 0.5237, 0.3948, 0.8251], ["O", 0.6594, 0.1015, 0.5681], ["O", 0.1488, 0.9021, 0.5653], ["O", 0.5336, 0.0648, 0.8867], ["O", 0.792, 0.2536, 0.4951], ["Hf", 0.0588, 0.3032, 0.7972], ["O", 0.7112, 0.7318, 0.4913], ["O", 0.6509, 0.5899, 0.5717], ["O", 0.5545, 0.4503, 0.8885], ["Hf", 0.4726, 0.105, 0.568], ["Al", 0.1576, 0.4904, 0.8912], ["Al", 0.8424, 0.7129, 0.5958], ["O", 0.8811, 0.5669, 0.5712], ["O", 0.4188, 0.5179, 0.5873], ["Al", 0.2998, 0.8211, 0.7546], ["Al", 0.0831, 0.9293, 0.7019], ["Al", 0.885, 0.5331, 0.6782], ["O", 0.2682, 0.9689, 0.7712], ["O", 0.319, 0.0041, 0.8497], ["Al", 0.1301, 0.7666, 0.6068], ["O", 0.1227, 0.621, 0.5749], ["O", 0.7637, 0.6951, 0.8884], ["Al", 0.7509, 0.9751, 0.5875], ["Al", 0.3903, 0.3989, 0.6246], ["O", 0.6171, 0.3588, 0.5719], ["O", 0.0292, 0.5955, 0.8879], ["O", 0.3757, 0.3776, 0.9871], ["O", 0.7889, 0.9845, 0.861], ["Al", 0.6945, 0.0699, 0.8989], ["O", 0.8887, 0.6566, 0.8195], ["O", 0.5241, 0.7247, 0.6464], ["O", 0.5279, 0.5218, 0.495], ["O", 0.8002, 0.6568, 0.6507], ["O", 0.9758, 0.4452, 0.6443], ["Al", 0.8133, 0.8088, 0.8468], ["O", 0.9645, 0.851, 0.8712], ["O", 0.1107, 0.6486, 0.6545], ["O", 0.1273, 0.3394, 0.8699], ["O", 0.1899, 0.975, 0.9553], ["O", 0.1539, 0.7957, 0.7283], ["O", 0.0792, 0.1524, 0.5691], ["O", 0.8944, 0.4041, 0.8011], ["O", 0.4895, 0.4069, 0.6698], ["Al", 0.8114, 0.3043, 0.8433], ["Al", 0.5422, 0.4855, 0.5487], ["O", 0.8722, 0.036, 0.5558], ["Al", 0.6165, 0.4385, 0.7032], ["O", 0.0173, 0.9916, 0.8019], ["Al", 0.1603, 0.1221, 0.5204], ["Al", 0.1805, 0.0334, 0.8158], ["Al", 0.8737, 0.5775, 0.8711], ["O", 0.9262, 0.9501, 0.7165], ["Hf", 0.4984, 0.9113, 0.6745], ["Al", 0.4507, 0.0929, 0.8358], ["Hf", 0.0155, 0.9967, 0.6003], ["Al", 0.2416, 0.9855, 0.9021], ["O", 0.6154, 0.5511, 0.8106], ["O", 0.3796, 0.8722, 0.9862], ["O", 0.6261, 0.5956, 0.7221], ["O", 0.7224, 0.8176, 0.5782], ["O", 0.8244, 0.9915, 0.6382], ["O", 0.7148, 0.026, 0.9524], ["Al", 0.0263, 0.5228, 0.5445], ["O", 0.299, 0.7659, 0.6037], ["Al", 0.6434, 0.174, 0.7672]]}, "definitions": "The barrier for holes is the channel's valence edge less the insulator's, and that for electrons is the insulator's conduction edge less the channel's. By our own rule, the glass's valence edge passes over one filled level for every 20 anions, which in oxides usually puts it 0.2 to 0.7 eV under the highest, and with nitrogen can put it further. Its conduction edge passes over up to as many empty levels that are spread over fewer than ten atoms.", "run_times": ["r²SCAN and HSE06 on the channel's crystal in our DFT code (8 atoms): 26 s on 16 vCPUs (Intel Xeon).", "melt, quench and vibrations of the glass with PET-MAD, 6 runs (117 atoms): 940 to 1,363 s each on 4 vCPUs (Intel Xeon).", "r²SCAN relaxation of the glass in our DFT code, 6 runs (117 atoms): 84 to 136 s each on 16 vCPUs (AMD EPYC).", "levels of the glass in our DFT code, once with HSE06 and twice with dielectric-dependent PBE0, 6 runs (117 atoms): 218 to 411 s each on 16 vCPUs (AMD EPYC).", "melt and quench of the insulator on the channel with PET-MAD, 10 runs (234 atoms): 643 to 3,903 s each on 16 vCPUs (AMD EPYC, Intel Xeon).", "r²SCAN relaxation of the stack in our DFT code, 10 runs (234 atoms): 98 to 256 s each on 16 vCPUs (AMD EPYC, Intel Xeon)."]}